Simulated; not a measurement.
{"formula": "Cs2Cu2IrO6", "space_group": "R-3m", "property": "magnetic ground state among collinear orders", "method": {"name": "r²SCAN", "program": "dft", "known_error": "On oxides and halides that come out as metals without a U in our tests, it told rightly whether a magnet has a net moment or is an antiferromagnet in 25 of 44, and gave moments to 32 of 38 that have no magnetic order. Its competing phases and elements may have used any of our builds. Put on one zero, their energies agreed within 0.13 meV per atom in nine of ten, but about one magnetic run in fifty ended in another state."}, "notes": ["The moments are spins alone, and a site's is that within a sphere whose radius is about 0.4 of its atom's shortest bond.", "The values with spin–orbit coupling rest on a further run, with no atom moved and the spins started along c. All the others leave it out.", "Without a U, r²SCAN can turn an insulating oxide or halide with moments into a metal.", "r²SCAN can give a metal moments that are too large, or that the real one lacks, and can choose the wrong order."], "caution": "Some of these results are doubtful; see the notes after them.", "values": {"magnetic_order": "antiferromagnetic", "kind_of_order_is_decided_in_this_method": false, "net_moment_μB_per_formula_unit": 0.0, "site_moments_μB": {"Cu": [0.24, -0.24], "O": [0.09, -0.09]}, "with_spin_orbit": {"sizes_of_spin_moments_μB": {"Cu": 0.28}}, "without_it_on_the_same_k_points": {"sizes_of_spin_moments_μB": {"Cu": 0.26}}, "list_of_orders": [{"order": "the ground state's order (spins opposed in all of the Cu–Cu pairs at 3.86 Å and all at 4.29 Å)", "energy_meV_per_magnetic_atom": -3.6}, {"order": "spins opposed in all of the Cu–Cu pairs at 3.86 Å and none at 4.29 Å", "energy_meV_per_magnetic_atom": -3.4}, {"order": "no moments", "energy_meV_per_magnetic_atom": 0}]}, "structure": {"cell": {"a": 5.806, "c": 18.631}, "sites": [["Cs", "6c", 0, 0, 0.2114], ["Cu", "6c", 0, 0, 0.3847], ["Ir", "3a", 0, 0, 0], ["O", "18h", 0.1535, 0.8465, 0.0611]], "relaxed_in": "r²SCAN", "starting_structure": "a calculated one from the Alexandria database"}, "ground_state": {"method": "r²SCAN", "program": "dft", "energy_above_hull_meV_per_atom": 76}, "notes_on_the_results": {"notes": ["By their coarse meshes of k-points, the list's energies can be several meV off.", "The magnetic order is undecided, since the lowest states are too close to rank with confidence. The values are for one of them. Spins are opposed in all of the Cu–Cu pairs at 3.86 Å and in all at 4.29 Å. The spins form alternating (012) layers, 2.0 to 2.4 Å apart.", "This is the lowest state found from nine collinear starts. The list's distances and energies, per Cu, are from rougher runs with fewer k-points, on the structure relaxed from parallel spins. With the two compared states relaxed and with the full k-points, this state lies 2.6 meV per Cu below the state without moments.", "Spin–orbit coupling takes the ground state's density of states at the Fermi level from 0.38 to 0.47 per eV per atom."]}}